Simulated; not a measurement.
{"formula": "Fr2H2Po", "space_group": "C2/c", "property": "orbital make-up of the electronic states", "method": {"name": "r²SCAN+rVV10, with Löwdin's projections of the states", "program": "our DFT code", "known_error": "In our tests on 61 crystals, our DFT code and VASP agreed within 0.05 eV on a centre and 1 point on a share nine times in ten, but another choice of orbitals often changes a share by 10 to 60% of itself, and typically moves a centre by 0.1 eV, or by 0.3 for an early metal's d and 0.7 for a metal's p."}, "notes": ["Our DFT code projects the states on free atoms' orbitals, made orthogonal by Löwdin's method, and our own script averages over energy, so counts and shares are approximate.", "A shell's centre is the mean energy of the middle 80% of its filled states, over all its element's atoms, and its marks are the means around their 10% and 90% points. Its count includes its share of the bonds, so a formally empty shell has one too.", "Energies are from the valence-band top, and states are counted down to −12 eV, or −17 for Po 6p. A shell may have gaps between its marks, so its centre is a mean and needn't be a level. Weight in a distant band can pull a mark far out, and the centre too.", "The shares of the highest filled and the lowest empty state are means over any states that are degenerate with them. Those within 0.3 eV can differ, since a flatter band nearby can outweigh that state.", "These states are calculated without spin–orbit coupling, which would split Po 6p.", "The remaining notes are on the crystal's structure and ground state.", "Nearly all the compounds of Fr and Po from which the hull is built are copies of like elements' compounds, so a missing competing phase is likelier than usual.", "Without spin–orbit coupling, the gap in r²SCAN+rVV10 of a compound of Pb, Bi or Po can be far wider than the real one, as it is in PbTe and Bi₂Te₃.", "With spin–orbit coupling a gap in r²SCAN+rVV10 is usually too narrow, so it needn't be nearer the real one than the gap without."], "caution": "Some of these results are doubtful; see the notes after them.", "structure": {"cell": {"a": 11.374, "b": 6.418, "c": 11.137, "beta": 110.65}, "sites": [["Fr", "8f", 0.1279, 0.2313, 0.128], ["H", "8f", 0.225, 0.2899, 0.4849], ["Po", "4e", 0, 0.7271, 0.25]], "relaxed_in": "r²SCAN+rVV10", "starting_structure": "a guess, made by putting other elements into another crystal's structure, with its cell estimated from like compounds, by learned potentials and a fit to DFT's volumes"}, "values": {"filled_shells": {"H 1s": {"electrons_per_atom": 1.0, "centre_eV": -7.47, "lower_mark_eV": -8.2, "upper_mark_eV": -7.2}, "Po 6p": {"electrons_per_atom": 5.3, "centre_eV": -0.34, "lower_mark_eV": -0.7, "upper_mark_eV": -0.1}}, "shares_within_0.3_eV_of_the_valence_band_top_percent": {"Po 6p": 91, "the rest": 8}, "shares_within_0.3_eV_of_the_conduction_band_bottom_percent": {"H 1s": 13, "Po 6p": 3, "the rest": 84}, "shares_of_the_highest_filled_state_percent": {"Po 6p": 94, "the rest": 6}, "shares_of_the_lowest_empty_state_percent": {"H 1s": 4, "the rest": 96}}, "ground_state": {"method": "r²SCAN+rVV10", "program": "our DFT code", "energy_above_hull_meV_per_atom": 0, "magnetic_order": "none"}, "notes_on_the_results": {"notes": ["The rest of the states lies in shells that aren't named, such as most elements' outer s, or in no orbital, as between the atoms. At the conduction-band bottom it is so large that the named shells are a poor description. Most metals' empty p shells aren't projected on, so their neighbours' counts and shares take in part of that weight."]}, "run_times": {"this_property": ["Our DFT code, r²SCAN+rVV10 single point with density of states (10 atoms, 5×5×5 k-mesh, 11×11×11 k-mesh for the density of states): 2.0 min on 16 vCPUs (Intel Xeon)."]}}